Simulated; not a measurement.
{"formula": "Sr2CaAmO6", "space_group": "P2_1/c", "property": "orbital make-up of the electronic states", "method": {"name": "r²SCAN, with Löwdin's projections of the states", "program": "our DFT code", "known_error": "In our tests on 61 crystals, our DFT code and VASP agreed within 0.05 eV on a centre and 1 point on a share nine times in ten, but another choice of orbitals often changes a share by 10 to 60% of itself, and typically moves a centre by 0.1 eV, or by 0.3 for an early metal's d and 0.7 for a metal's p."}, "notes": ["Our DFT code projects the states on free atoms' orbitals, made orthogonal by Löwdin's method, and our own script averages over energy, so counts and shares are approximate.", "A shell's centre is the mean energy of the middle 80% of its filled states, over all its element's atoms, and its marks are the means around their 10% and 90% points. Its count includes its share of the bonds, so a formally empty shell has one too.", "What a shell has below the lowest energy that is counted, as in the 2s bands of N, O and F, is left out, so its count can be short.", "Energies are from the valence-band top, and states are counted down to −12 eV. A shell may have gaps between its marks, so its centre is a mean and needn't be a level. Weight in a distant band can pull a mark far out, and the centre too.", "In reality the 5f states of Am are much changed by spin–orbit coupling and by correlation, which are left out, so their figures are only a rough guide.", "The shares of the highest filled and the lowest empty state are means over any states that are degenerate with them. Those within 0.3 eV can differ, since a flatter band nearby can outweigh that state.", "The rest of the states lies in shells that aren't named, such as most elements' outer s, or in no orbital, as between the atoms. Most metals' empty p shells aren't projected on, so their neighbours' counts and shares take in part of that weight.", "The empty d shells of Sr and Ca are projected on for the shares, and not for the counts.", "The d shells of Sr, Ca and Am are wide enough to take in part of the neighbours' states, so their weight in the filled states can be too high.", "The remaining notes are on the crystal's structure and ground state.", "Nearly all the compounds of Am from which the hull is built are copies of like elements' compounds, so a missing competing phase is likelier than usual.", "A partly filled 5f shell has several states in r²SCAN, and a calculation can end in one that is up to 0.1 eV per atom above the lowest, with another gap and another ranking of the magnetic orders. In our tests against measurement, r²SCAN bound trivalent americium too weakly, by about 0.8 eV for each Am atom, and tetravalent by 0.4. So it can make americium divalent where it really isn't.", "r²SCAN puts the filled 5f levels of americium too high and the empty ones too low, so the real gap may be much wider than r²SCAN's, as it was by 1.5 to 2 eV in our tests of three dioxides.", "r²SCAN can choose the wrong magnetic order, or give one to a crystal that really has none."], "caution": "The crystal's structure or ground state is in some doubt; see the notes after the results.", "values": {"filled_shells": {"Am 6d": {"electrons_per_atom": 1.6, "centre_eV": -3.36, "lower_mark_eV": -3.8, "upper_mark_eV": -2.7}, "Am 5f": {"electrons_per_atom": 5.7, "centre_eV": -1.8, "lower_mark_eV": -3.0, "upper_mark_eV": -0.2}, "O 2p": {"electrons_per_atom": 4.9, "centre_eV": -2.27, "lower_mark_eV": -3.5, "upper_mark_eV": -1.0}}, "shares_within_0.3_eV_of_the_valence_band_top_percent": {"Am 5f": 56, "O 2p": 38, "Sr 4d": 3, "Ca 3d": 1, "the rest": 2}, "shares_within_0.3_eV_of_the_conduction_band_bottom_percent": {"Am 5f": 69, "O 2p": 26, "Sr 4d": 1, "Ca 3d": 1, "the rest": 2}, "shares_of_the_highest_filled_state_percent": {"Am 5f": 51, "O 2p": 45, "Sr 4d": 2, "Ca 3d": 1, "the rest": 2}, "shares_of_the_lowest_empty_state_percent": {"Am 5f": 74, "O 2p": 20, "Ca 3d": 2, "Sr 4d": 2, "the rest": 1}, "other_spins_edge_below_the_valence_band_top_eV": 0.86, "other_spins_edge_above_the_conduction_band_bottom_eV": 1.45, "top_and_bottom_have_opposite_spins": false}, "structure": {"cell": {"a": 5.897, "b": 6.051, "c": 10.253, "beta": 125.07}, "sites": [["Sr", "4e", 0.2367, 0.0489, 0.7485], ["Ca", "2a", 0, 0, 0], ["Am", "2d", 0.5, 0, 0.5], ["O", "4e", 0.1734, 0.1894, 0.4526], ["O", "4e", 0.2529, 0.7208, 0.4415], ["O", "4e", 0.3645, 0.0397, 0.2648]], "relaxed_in": "r²SCAN", "starting_structure": "a guess, made by putting other elements into another crystal's structure, with its cell estimated from like compounds, by learned potentials and a fit to DFT's volumes"}, "ground_state": {"method": "r²SCAN", "program": "our DFT code", "energy_above_hull_meV_per_atom": 0, "magnetic_order": "ferromagnetic", "kind_of_order_is_decided_in_this_method": false}, "notes_on_the_results": {"notes": ["The remaining notes are on the crystal's structure and ground state.", "The ground state's moments on americium are the spins alone, without the orbital moments that spin–orbit coupling brings. The real moments on americium, and their order, may be quite different, or they may vanish.", "The magnetic order is undecided, since the lowest states are too close to rank with confidence.", "The gap depends on the order: in r²SCAN and on the same k-points, another state, with opposed spins and no net moment, has a gap that is 0.11 eV wider."]}, "run_times": {"this_property": ["Our DFT code, r²SCAN single point with density of states, 2 runs (20 atoms, 100 k-points, 630-point k-mesh for the density of states, spin-polarised): 64 to 71 s each on 16 vCPUs (AMD EPYC).", "Of these, the runs added for the analysis of the shells (methods run: r²SCAN) used 17 vCPU-minutes.", "Of these, the runs added for the analysis of the band edges (methods run: r²SCAN) used 19 vCPU-minutes.", "A calculation may also rest on runs that weren't added for it."]}}